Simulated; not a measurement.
{"material": "amorphous Ta₂O₅", "defect": "W in place of Ta", "method": "These results are calculated by density functional theory, in the hybrid HSE06 unless a key names another functional. The film is modelled by 6 periodic cells, with no surface, which were chosen from 8 for a low energy and a wide gap. First the learned potential PET-MAD-S 1.6 quenched them from the melt at about 70 K/ps, with springs to keep hot anions from pairing. r²SCAN then aged each by keeping whichever of over 100 local disturbances lowered it, and r²SCAN+rVV10 relaxed it to zero stress. Plain r²SCAN then relaxed its atoms once more. Each site is a random Ta atom of a cell. The film only relaxes about the defect, and isn't melted or annealed with it, so an impurity that was there during growth may be bonded otherwise. Our plane-wave PAW DFT code relaxed each charge at fixed volume and spin, first in r²SCAN (500 eV) from distorted starts and from the neighbouring charges' structures, and then in HSE06 (450 eV) from the best of those, at Γ. Spin–orbit coupling and zero-point motion are left out. Charged cells have Kumagai and Oba's correction, and vertical levels that of Gake et al., both in our own code, with the film's dielectric constants from perturbation theory in r²SCAN, at Γ in one to three of its cells.", "known_error": "In our tests, mostly on vacancies, H and main-group guests in oxides and nitrides, a site's thermodynamic level in HSE06 moved by 0.05 eV in VASP at the same structures (root mean square), by 0.2 in a cell four times as large, and by 0.2 with 60% more starts, which moved a mean of six sites by 0.1. Most hardly moved, and a few by 1 eV or more. Those starts moved HSE06's vertical levels by 0.4 eV, and formation energies in both HSE06 and r²SCAN by 0.2, apart from two sites in Si₃N₄. Where we compared them, HSE06's gaps of such cells lay from about 1.5 eV under measured ones (SiO₂ and AlN) to about 1 over (Nb₂O₅), so whether a level near an edge is in a real film's gap isn't settled.", "check_against_measurements": "In HSE06, eleven vertical levels in amorphous oxides were 0.9 eV from measured absorption, photoemission and detrapping energies (root mean square), which misses our bar of 0.6, though an absorption also has the attraction that these leave out. The error in a change was 1.2 eV, against 2.1 for predicting none. HSE06's thermodynamic levels in two silicate glasses failed against redox potentials in melts: under 80% of pairs were in order, and changes were worse than predicting none. A melt compensates each charge and these cells don't, and the errors follow the defect's charge, by about 1 eV for each unit.", "definitions": "A level is the Fermi level at which two relaxed charges are equal in energy, whatever barrier lies between them. A vertical level keeps the atoms of its first charge, and has no attraction between electron and hole. Each method's edges are its own highest filled and lowest empty levels of the same cell with nothing added. They can be tail states, and they and the film's own traps can lie on the miscoordinated atoms that a fast quench leaves. U is the level at which a charge gains an electron less that at which it loses one. It is given only at sites where every carrier is on or beside the defect, and the spin on the W changes in both steps with no bond between anions made or broken, so its mean needn't be the difference of the mean levels. A carrier counts as spread if under about half of it lies in a sphere of 15 atoms' volume. So small a cell can't hold a shallow, hydrogen-like state. A state with no unpaired electron is spin-restricted. Each method has its own state of each charge, which is the lowest that it found, except that one with a spread carrier has to be 0.7 eV lower to count, and one with a carrier trapped elsewhere 0.5 eV. Charges that weren't tried can be lower, as the film itself can trap further carriers. A bond is any contact within 0.45 Å of the covalent radii's sum that no third atom bridges at over 80°. Formation energies have the Fermi level at the method's own valence edge, and exchange atoms with bcc W and bcc Ta. They leave out what the glass itself gained, where undoing the defect shows a gain. If the W held all the change, its formal valence would be the charge plus 5. An atom's spin or share is that in its Voronoi cell.", "charges_tried": ["+1", "0", "−1", "−2"], "site": "4 of 6", "place_angstrom": [0.49, 8.29, 6.22], "bonds_of_the_Ta_that_was_there_in_r2scan": "O at 1.86, O at 1.87, O at 1.91, O at 1.97, O at 2.14, O at 2.19 Å", "the_host_cells_atoms_by_number_of_bonds_in_r2scan": {"O": {"2": 60, "3": 15}, "Ta": {"4": 1, "5": 14, "6": 14, "7": 1}}, "structure_before_relaxing_made_from_the_r2scan_host": {"lattice_angstrom": [[11.385, -0.149, 0.019], [-0.15, 11.592, -0.033], [0.018, -0.032, 11.585]], "positions_angstrom": {"O1": [10.08, 2.67, 7.03], "O2": [6.6, 0.81, 3.03], "O3": [1.36, 6.99, 7.25], "O4": [3.78, 0.42, 7.86], "O5": [0.48, 7.33, 9.8], "O6": [8.26, 4.22, 11.68], "O7": [0.49, 2.14, 9.58], "O8": [6.89, 9.37, 9.47], "O9": [7.6, 3.61, 7.08], "O10": [2.51, 10.36, 0.51], "O11": [4.69, 9.65, 7.81], "O12": [7.02, 8.35, 1.96], "O13": [11.04, 9.82, 5.12], "O14": [7.84, -1.3, 3.63], "O15": [6.18, 9.3, 5.57], "O16": [6.3, 3.47, 1.63], "O17": [4.39, 12.11, 4.33], "O18": [3.3, 6.65, 11.03], "O19": [7.62, 5.57, 5.23], "O20": [2.9, 8.93, 9.8], "O21": [3.16, 3.26, 3.51], "O22": [10.96, 4.2, 2.57], "O23": [5.86, 11.61, 6.14], "O24": [5.0, 9.76, 3.15], "O25": [5.49, 5.91, 6.39], "O26": [0.71, 3.21, 4.6], "O27": [2.99, 5.38, 8.45], "O28": [10.39, 6.23, 0.28], "O29": [1.05, 8.03, 0.74], "O30": [7.23, 1.32, 10.94], "O31": [9.91, 0.61, 10.91], "O32": [1.83, 5.92, 3.08], "O33": [3.13, 7.97, 2.15], "O34": [2.7, 1.44, 5.53], "O35": [10.83, 11.57, 8.2], "O36": [8.93, 3.02, 9.53], "O37": [5.44, 6.15, 1.56], "O38": [9.92, 4.56, 5.12], "O39": [10.57, 9.06, 7.38], "O40": [4.81, 8.71, 12.05], "O41": [4.74, -0.13, -0.85], "O42": [8.76, 2.34, 4.22], "O43": [1.4, 4.73, 10.34], "O44": [5.26, 4.44, 10.68], "O45": [5.44, 7.28, 4.06], "O46": [7.19, 8.03, 7.38], "O47": [10.53, 6.99, 5.65], "O48": [8.61, 5.39, 2.57], "O49": [8.7, 2.24, 1.59], "O50": [7.46, 10.57, 0.38], "O51": [10.63, 3.26, 0.09], "O52": [1.69, 3.47, 1.33], "O53": [5.51, 6.9, 9.08], "O54": [4.97, 2.94, 6.67], "O55": [10.93, 4.89, 8.23], "O56": [8.29, 5.77, 8.56], "O57": [1.56, 8.15, 4.63], "O58": [6.59, 11.63, 8.61], "O59": [1.82, 9.71, 7.11], "O60": [1.99, 11.42, 9.68], "O61": [3.05, 2.33, 10.8], "O62": [9.18, 7.98, 10.01], "O63": [1.12, 0.97, 0.16], "O64": [9.67, 8.7, 1.1], "O65": [7.14, 6.5, 11.04], "O66": [0.72, 9.73, 2.76], "O67": [3.63, 1.03, 1.75], "O68": [6.24, 3.42, 4.28], "O69": [1.26, 0.86, 3.19], "O70": [10.63, 0.6, 5.22], "O71": [8.32, 10.63, 6.8], "O72": [10.82, 6.96, 3.08], "O73": [11.19, 9.85, 10.6], "O74": [8.25, 7.74, 4.51], "O75": [9.77, 11.05, 2.4], "Ta76": [10.14, 10.75, 6.67], "Ta77": [4.39, 1.2, 6.33], "Ta78": [9.17, 4.08, 8.09], "Ta79": [6.02, 10.81, 4.24], "Ta80": [3.07, 0.58, 0.01], "Ta81": [1.41, 4.15, 3.03], "Ta82": [7.3, 2.46, 2.95], "Ta83": [11.18, 10.98, 3.55], "Ta84": [1.27, 3.03, 11.06], "Ta85": [6.26, 4.25, 5.96], "Ta86": [4.24, 5.78, 9.75], "Ta87": [8.92, 2.14, 11.29], "Ta88": [6.42, 4.98, 0.48], "Ta89": [9.8, 4.78, 1.17], "Ta90": [3.02, 1.44, 3.56], "Ta91": [6.43, 11.18, 10.41], "Ta92": [1.08, 5.91, 8.8], "Ta93": [5.16, 7.96, 2.25], "Ta94": [10.33, 2.7, 5.2], "Ta95": [8.29, 9.75, 1.81], "Ta96": [1.19, 7.81, 2.8], "Ta97": [10.72, 8.1, 11.14], "Ta98": [2.96, 10.22, 8.42], "Ta99": [6.54, 9.98, 7.49], "Ta100": [7.51, 7.32, 9.38], "Ta101": [2.94, 8.55, 11.71], "Ta102": [0.22, 0.26, 10.04], "Ta103": [6.63, 7.31, 5.51], "Ta104": [9.4, 6.22, 4.26], "W105": [0.49, 8.29, 6.22]}}, "gap_in_hse06_ev": 5.05, "gap_in_r2scan_ev": 3.94, "levels": [{"charges": "+1/0", "above_valence_edge_in_hse06_ev": 4.06, "below_conduction_edge_in_hse06_ev": 0.99, "above_valence_edge_in_r2scan_ev": 3.37}, {"charges": "0/−1", "above_valence_edge_in_hse06_ev": 4.51, "below_conduction_edge_in_hse06_ev": 0.54, "above_valence_edge_in_r2scan_ev": 3.91}, {"charges": "−1/−2", "above_valence_edge_in_hse06_ev": 5.17, "below_conduction_edge_in_hse06_ev": -0.12, "above_valence_edge_in_r2scan_ev": 4.1, "notes_on_hse06": ["Here it lies above the conduction edge, so charge −2 is at best metastable."]}], "vertical_levels": [{"from_charge": "+1", "to_charge": "0", "above_valence_edge_in_hse06_ev": 4.98, "below_conduction_edge_in_hse06_ev": 0.07}, {"from_charge": "0", "to_charge": "+1", "above_valence_edge_in_hse06_ev": 2.98, "below_conduction_edge_in_hse06_ev": 2.08}, {"from_charge": "−1", "to_charge": "0", "above_valence_edge_in_hse06_ev": 3.63, "below_conduction_edge_in_hse06_ev": 1.42}, {"from_charge": "−2", "to_charge": "−1", "above_valence_edge_in_hse06_ev": 3.77, "below_conduction_edge_in_hse06_ev": 1.28}], "u_by_charge_in_hse06_ev": {"0": 0.45, "−1": 0.66}, "states_in_hse06": [{"charge": "+1", "unpaired_electrons": 0, "lowest_of_the_charges_tried_at_fermi_levels": "below 4.06 eV", "formation_energy_in_r2scan_ev": 0.16, "correction_included_in_hse06_ev": 0.06, "bonds_of_the_added_W": "O at 1.76, O at 1.79, O at 1.83, O at 1.89, O at 2.13, O at 2.17 Å", "unpaired_electrons_tried_in_either_method": [0], "starts": {"HSE06": 1, "r²SCAN": 6}, "largest_force_ev_per_angstrom": 0.019}, {"charge": "0", "unpaired_electrons": 1, "carriers": "on or beside the defect", "lowest_of_the_charges_tried_at_fermi_levels": "above 4.06 eV and below 4.51 eV", "formation_energy_in_r2scan_ev": 3.52, "bonds_of_the_added_W": "O at 1.83, O at 1.86, O at 1.90, O at 1.90, O at 2.08, O at 2.17 Å", "atoms_with_most_spin": [{"atom": "W105", "spin": 0.64}], "unpaired_electrons_tried_in_either_method": [1], "starts": {"HSE06": 1, "r²SCAN": 7}, "largest_force_ev_per_angstrom": 0.017}, {"charge": "−1", "unpaired_electrons": 2, "carriers": "on or beside the defect", "lowest_of_the_charges_tried_at_fermi_levels": "above 4.51 eV", "formation_energy_in_r2scan_ev": 7.43, "correction_included_in_hse06_ev": 0.05, "bonds_of_the_added_W": "O at 1.86, O at 1.93, O at 1.95, O at 1.97, O at 2.09, O at 2.17 Å", "atoms_with_most_spin": [{"atom": "W105", "spin": 1.25}], "other_minima": [{"uncorrected_energy_over_this_in_hse06_ev": 0.35, "unpaired_electrons": 0}], "unpaired_electrons_tried_in_either_method": [0, 2], "starts": {"HSE06": 2, "r²SCAN": 13}, "largest_force_ev_per_angstrom": 0.023}, {"charge": "−2", "unpaired_electrons": 1, "carriers": "on or beside the defect", "formation_energy_in_r2scan_ev": 11.53, "correction_included_in_hse06_ev": 0.24, "bonds_of_the_added_W": "O at 1.95, O at 1.96, O at 1.99, O at 1.99, O at 2.06, O at 2.14 Å", "atoms_with_most_spin": [{"atom": "W105", "spin": 0.68}], "other_minima": [{"uncorrected_energy_over_this_in_hse06_ev": -0.19, "unpaired_electrons": 1, "carriers": "some trapped elsewhere in the film"}, {"uncorrected_energy_over_this_in_hse06_ev": -0.18, "unpaired_electrons": 3, "carriers": "some trapped elsewhere in the film"}], "unpaired_electrons_tried_in_either_method": [1, 3], "starts": {"HSE06": 3, "r²SCAN": 12}, "largest_force_ev_per_angstrom": 0.035, "relaxed_positions_of_atoms_that_moved_over_0.15_angstrom": {"O3": [1.21, 7.24, 7.35], "O13": [10.61, 9.7, 4.94], "O17": [4.3, 12.0, 4.37], "O19": [7.68, 5.6, 5.38], "O27": [2.98, 5.52, 8.39], "O35": [11.0, 11.44, 8.21], "O39": [10.22, 8.85, 7.49], "Ta76": [10.21, 10.6, 6.71], "W105": [0.34, 8.62, 6.28]}}]}